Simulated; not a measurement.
{"formula": "Mo2Rh5Pt2", "space_group": "C2/m", "property": "electric field gradients and quadrupole couplings", "method": {"name": "r²SCAN", "program": "dft", "known_error": "These runs use's own PAW data, which differ from the ground state's."}, "notes": ["The gradients are for atoms at rest. Vzz is the tensor's principal value of largest size. A coupling is the size of eQVzz/h, for the isotope's tabulated quadrupole moment Q (Stone, IAEA, INDC(NDS)-0833, 2021). A site's number counts its element's sites in the structure's order.", "Spin–orbit coupling is left out, which can move the gradients at and beside Pt. In our tests it moved some heavy elements' by next to nothing, and Bi's in Bi₂Se₃ by over half.", "We haven't compared a gradient at Pt with measurement, so the known error doesn't cover it."], "caution": "Some of these results are doubtful; see the notes after them.", "structure": {"cell": {"a": 8.635, "b": 3.84, "c": 8.248, "beta": 107.92}, "sites": [["Mo", "4i", 0.3455, 0, 0.1237], ["Rh", "2a", 0, 0, 0], ["Rh", "4i", 0.0045, 0, 0.6729], ["Rh", "4i", 0.3314, 0, 0.796], ["Pt", "4i", 0.3285, 0, 0.4392]], "relaxed_in": "r²SCAN", "starting_structure": "a calculated one from the Alexandria database"}, "values": {"sites": {"Mo": {"Vzz_1e21_V_per_m2": 1.03, "asymmetry": 0.34, "isotope": "95Mo", "quadrupole_coupling_size_MHz": 0.547, "highest_NQR_line_MHz": 0.16}, "Rh1": {"Vzz_1e21_V_per_m2": -2.83, "asymmetry": 0.45}, "Rh2": {"Vzz_1e21_V_per_m2": 1.41, "asymmetry": 0.66}, "Rh3": {"Vzz_1e21_V_per_m2": -2.69, "asymmetry": 0.66}, "Pt": {"Vzz_1e21_V_per_m2": 5.95, "asymmetry": 0.25, "Vzz_axis": "at 17° to its shortest bond (to Mo)"}}}, "ground_state": {"method": "r²SCAN", "program": "dft", "energy_above_hull_meV_per_atom": 69, "magnetic_order": "none"}, "notes_on_the_results": {"notes": ["By Löwdin's projections in the DFT code, Pt's d orbitals hold 8.89 electrons, and dxy + dx²−y² − (dxz + dyz)/2 − dz² is +0.01, with z along the axis of Vzz. These counts move charge from anions to cations, so they compare only between sites with like neighbours, and to about 0.03 electron. A positive imbalance makes Vzz more positive, but uneven p orbitals, which aren't counted, often outweigh it.", "The gradient at Pt is what is left of large parts that cancel.", "At Mo, Rh1, Rh2 and Rh3, a coarser mesh of k-points may change the gradient by up to a quarter, or by 0.04 × 10²¹ V/m² where it is small."]}, "run_times": {"this_property": ["r²SCAN single point with electric field gradients (9 atoms, 3,456 k-points): 79 s on 16 vCPUs (Intel Xeon).", "r²SCAN single point with electric field gradients on a coarser k-mesh as a check (9 atoms, 1,512 k-points): 1.8 min on 4 vCPUs (Intel Xeon).", "r²SCAN single point (9 atoms, 675 k-points): 21 s on 16 vCPUs (Intel Xeon).", "Together these used 34 vCPU-minutes."]}}